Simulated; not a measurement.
{"formula": "FePt5Cu2", "space_group": "I4/mmm", "property": "orbital make-up of the electronic states", "method": {"name": "r²SCAN, with Löwdin's projections of the states", "program": "our DFT code", "known_error": "In our tests on 61 crystals, our DFT code and VASP agreed within 0.05 eV on a centre and 1 point on a share nine times in ten, but another choice of orbitals often changes a share by 10 to 60% of itself, and typically moves a centre by 0.1 eV, or by 0.3 for an early metal's d and 0.7 for a metal's p."}, "notes": ["Our DFT code projects the states on free atoms' orbitals, made orthogonal by Löwdin's method, and our own script averages over energy, so counts and shares are approximate.", "A shell's centre is the mean energy of the middle 80% of its filled states, over all its element's atoms, and its marks are the means around their 10% and 90% points. Its count includes its share of the bonds, so a formally empty shell has one too.", "Energies are from the Fermi level, and states are counted down to −12 eV. A shell may have gaps between its marks, so its centre is a mean and needn't be a level. Weight in a distant band can pull a mark far out, and the centre too.", "Densities of states are of both spins, and are converged to about 5%, except beside narrow peaks and in dips. Those at the Fermi level are averaged over about 0.1 eV, so beside a steep edge they take in its tail.", "The rest of the states lies in shells that aren't named, such as most elements' outer s, or in no orbital, as between the atoms. Most metals' empty p shells aren't projected on, so their neighbours' counts and shares take in part of that weight.", "These states are calculated without spin–orbit coupling, which would split Pt 5d.", "The remaining notes are on the crystal's structure and ground state.", "r²SCAN puts the magnetic metals Cr, Fe and Co too low in energy beside many of their compounds, so one that has been made can seem unstable, most of all where that element is among its competing phases.", "r²SCAN can give a metal moments that are too large, or that the real one lacks, and can choose the wrong order."], "values": {"filled_shells": {"Fe 3d": {"electrons_per_atom": 6.4, "centre_eV": -4.14, "lower_mark_eV": -6.2, "upper_mark_eV": -1.4}, "Pt 5d": {"electrons_per_atom": 9.0, "centre_eV": -3.53, "lower_mark_eV": -6.1, "upper_mark_eV": -1.0}, "Cu 3d": {"electrons_per_atom": 9.7, "centre_eV": -2.49, "lower_mark_eV": -4.4, "upper_mark_eV": -1.1}}, "states_at_the_fermi_level_per_eV_per_atom": 0.5, "mean_states_per_eV_per_atom_in_ranges_from_the_fermi_level": {"−1.5 to 0 eV": 1.12, "−0.3 to 0 eV": 0.58, "0 to 0.3 eV": 0.6, "0 to 1.5 eV": 0.61}, "shares_at_the_fermi_level_percent": {"Pt 5d": 66, "Cu 3d": 10, "Fe 3d": 9, "the rest": 15}, "states_at_the_fermi_level_per_eV_per_atom_of_its_element": {"Fe 3d": 0.38, "Pt 5d": 0.53, "Cu 3d": 0.2}}, "structure": {"cell": {"a": 3.922, "c": 14.638}, "sites": [["Fe", "2a", 0, 0, 0], ["Pt", "2b", 0, 0, 0.5], ["Pt", "8g", 0, 0.5, 0.1288], ["Cu", "4e", 0, 0, 0.2504]], "relaxed_in": "r²SCAN", "starting_structure": "a calculated one from the Alexandria database"}, "ground_state": {"method": "r²SCAN", "program": "our DFT code", "energy_above_hull_meV_per_atom": 11, "magnetic_order": "ferromagnetic"}, "notes_on_the_results": {"notes": ["Within 1.5 eV of the Fermi level the density of states, per eV and atom and averaged over about 0.1 eV, is highest (1.89) at −1.40 eV. Within 1.5 eV of the Fermi level it is lowest (0.32) at the upper end of that range."]}, "run_times": {"this_property": ["Our DFT code, r²SCAN single point with density of states (8 atoms, 9×9×9 k-mesh, 17×17×17 k-mesh for the density of states, spin-polarised): 42 s on 16 vCPUs (AMD EPYC)."]}}